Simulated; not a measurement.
{"material": "amorphous Al₀.₈Zr₀.₂O₁.₆ on GaN", "family": "amorphous insulators on GaN and silicon carbide", "design": {"channel": "GaN", "host": "Al", "guest": "Zr", "share": 0.2, "nitrogen": 0}, "what": "one cell of amorphous Al₀.₈Zr₀.₂O₁.₆", "formula": "Al36Zr9O72", "method": "Quenched from the melt with the learned potential PET-MAD, which also gave the vibrations, and relaxed with its cell in r²SCAN (our DFT code). The gap with vibrations is from one snapshot, so its difference from the gap at rest is noisy. A gap is at Γ. It passes over one filled level for every 20 anions, and up to as many empty ones that are spread over fewer than ten atoms. Our DFT code is version 0.2.0, and VASP is version 6.6.1, in our patched build r10. PET-MAD gives forces in two ways, as the gradient of its energy and by a quicker direct prediction, which needn't agree with it. This cell was quenched with the gradient, and the glasses in the method's own check against measurements with the direct forces. The optical permittivity is from r²SCAN in VASP.", "check_against_measurements": {"summary": "Barriers for holes were compared with 18 photoemission values from three groups, mostly of simple oxides on GaN. A change of insulator within one group's values was 0.63 eV off, against 1.03 eV for predicting no change, but among the metal oxides alone it was hardly better than predicting no change. Barriers for electrons failed the same check (1.6 eV off, no better than no change), and oxynitrides, the interface's own dipole and the other properties are unchecked.", "properties": {"barrier for holes": {"bar": "missed, with an error in a change of 0.63 eV, where 0.5 was allowed and predicting no change gives 1.03", "least_change_taken_as_resolved": "0.65 eV"}}, "failed": {"barrier for electrons": "an error in a change of 1.63 eV, against a bar of 0.50 and 1.60 for predicting no change"}}, "known_limit": "Against 12 measured cases on GaN and SiC, ten of this method's conduction edges were within about 0.8 eV, as often high as low. MgO's was about 3 eV too low, and that of an oxide of Al and Ti 1.5 eV too high. So a change in the barrier for electrons between insulators was no better than predicting none.", "caveats": ["By our own rule, a cell is partly crystallised if its cations' strongest Bragg peak is over half a perfect crystal's. Glassy ones have 0.15 to 0.4 of it, and some lie between.", "The hybrid's gaps of these glasses can miss those of real films by about 2 eV either way. Silica's is 9.9 eV against a measured 8.9 (Afanas'ev and Stesmans, 2000), and MgO's barriers on GaN are 2.3 eV for holes and 0.1 for electrons, against a measured 1.2 and 2.8 (Supardan and colleagues, 2019)."], "quench_ps": 13.8, "partly_crystallised": false, "density_g_cm3": 3.542, "optical_permittivity_zz": 3.012, "gap_ev": {"r2scan": 4.584, "hse06": 5.661, "dielectric_dependent_pbe0": 7.206, "dielectric_dependent_pbe0_with_vibrations": 6.779}, "cations": {"Al": {"anions_around": 4.5, "median_bond_angstrom": 1.811}, "Zr": {"anions_around": 6.222, "median_bond_angstrom": 2.114}}, "largest_force_left_ev_angstrom": 0.052, "structure_from_learned_potential": {"lattice_angstrom": [[11.137, 0.0, 0.0], [0.0, 11.137, 0.0], [0.0, 0.0, 11.137]], "sites_fractional": [["O", 0.1792, 0.8226, 0.1092], ["Al", 0.9569, 0.2987, 0.8434], ["O", 0.238, 0.8505, 0.4689], ["O", 0.5404, 0.8856, 0.1596], ["Al", 0.8185, 0.5878, 0.2018], ["O", 0.2988, 0.6555, 0.6286], ["Zr", 0.3349, 0.4749, 0.6759], ["Zr", 0.7028, 0.2184, 0.9643], ["Al", 0.501, 0.5672, 0.4018], ["O", 0.9848, 0.9254, 0.1813], ["O", 0.3578, 0.7998, 0.245], ["Al", 0.0323, 0.0483, 0.7756], ["O", 0.5807, 0.4178, 0.3475], ["Al", 0.5644, 0.4438, 0.1844], ["O", 0.9922, 0.7624, 0.9551], ["O", 0.2621, 0.4402, 0.8269], ["Al", 0.2824, 0.9711, 0.8251], ["Al", 0.366, 0.7945, 0.5551], ["O", 0.9468, 0.1407, 0.3124], ["Zr", 0.8234, 0.752, 0.9859], ["O", 0.9882, 0.6985, 0.3133], ["O", 0.3796, 0.8986, 0.9287], ["O", 0.7708, 0.9934, 0.2268], ["O", 0.3465, 0.1035, 0.7619], ["O", 0.3896, 0.7011, 0.0458], ["Al", 0.5809, 0.868, 0.7192], ["O", 0.8756, 0.4871, 0.5465], ["O", 0.0409, 0.3778, 0.2055], ["Al", 0.9128, 0.7804, 0.6592], ["O", 0.7399, 0.903, 0.9908], ["O", 0.006, 0.8992, 0.4266], ["Al", 0.6239, 0.6277, 0.7784], ["O", 0.3766, 0.4832, 0.4665], ["O", 0.2832, 0.8696, 0.7004], ["O", 0.3058, 0.2471, 0.9825], ["O", 0.4835, 0.904, 0.5974], ["O", 0.1341, 0.9842, 0.8763], ["Al", 0.6605, 0.2098, 0.509], ["Al", 0.1441, 0.9839, 0.1271], ["O", 0.232, 0.3537, 0.355], ["O", 0.8098, 0.742, 0.1709], ["Zr", 0.403, 0.1705, 0.0992], ["Al", 0.3095, 0.0325, 0.3511], ["Al", 0.0394, 0.4668, 0.0759], ["O", 0.3103, 0.0133, 0.105], ["Al", 0.8663, 0.5186, 0.7037], ["Al", 0.7985, 0.0477, 0.7041], ["Zr", 0.1448, 0.7976, 0.3047], ["O", 0.6688, 0.9874, 0.7648], ["O", 0.8279, 0.1466, 0.0588], ["O", 0.1084, 0.0468, 0.6287], ["O", 0.6734, 0.7476, 0.6629], ["Al", 0.8902, 0.1933, 0.4478], ["O", 0.1179, 0.2178, 0.7914], ["O", 0.8552, 0.7295, 0.51], ["Al", 0.3865, 0.8687, 0.0963], ["Al", 0.9372, 0.5989, 0.4347], ["O", 0.4502, 0.3287, 0.188], ["O", 0.6421, 0.5788, 0.4804], ["O", 0.5038, 0.5147, 0.7414], ["O", 0.8945, 0.6614, 0.7551], ["Al", 0.7247, 0.4391, 0.4444], ["Al", 0.7451, 0.4797, 0.0015], ["O", 0.5121, 0.7461, 0.8074], ["Al", 0.1962, 0.3178, 0.8981], ["Al", 0.1089, 0.9107, 0.5458], ["O", 0.0252, 0.2633, 0.4894], ["O", 0.8293, 0.5254, 0.3412], ["O", 0.0704, 0.7808, 0.6352], ["O", 0.6716, 0.8189, 0.3784], ["Zr", 0.8615, 0.8554, 0.3118], ["O", 0.6322, 0.3622, 0.044], ["Zr", 0.4191, 0.3075, 0.3657], ["O", 0.7187, 0.4993, 0.7397], ["Al", 0.6912, 0.724, 0.5055], ["Al", 0.0304, 0.4028, 0.5677], ["O", 0.0559, 0.3602, 0.9582], ["O", 0.6825, 0.5393, 0.1459], ["O", 0.5369, 0.1763, 0.4087], ["O", 0.2275, 0.7063, 0.867], ["O", 0.7011, 0.6199, 0.924], ["Al", 0.2209, 0.5028, 0.4044], ["O", 0.4506, 0.9669, 0.3733], ["Al", 0.4776, 0.0456, 0.5088], ["Al", 0.4785, 0.1837, 0.729], ["O", 0.8917, 0.5334, 0.068], ["Al", 0.1961, 0.74, 0.7175], ["O", 0.7957, 0.1163, 0.5568], ["Al", 0.1318, 0.7145, 0.9996], ["O", 0.1883, 0.3757, 0.6032], ["O", 0.6394, 0.3543, 0.5704], ["O", 0.3948, 0.2965, 0.6519], ["O", 0.4641, 0.7233, 0.4412], ["Al", 0.6069, 0.3946, 0.7151], ["O", 0.3172, 0.1704, 0.2702], ["O", 0.5885, 0.2646, 0.8082], ["Al", 0.3393, 0.6481, 0.1879], ["O", 0.9721, 0.4014, 0.722], ["O", 0.575, 0.106, 0.0534], ["O", 0.9101, 0.9337, 0.7098], ["O", 0.5642, 0.1239, 0.614], ["Zr", 0.2243, 0.1993, 0.6337], ["O", 0.771, 0.2862, 0.4114], ["O", 0.4612, 0.565, 0.2405], ["Al", 0.5114, 0.8322, 0.3166], ["O", 0.0762, 0.1293, 0.1243], ["O", 0.1496, 0.5775, 0.0719], ["Al", 0.9131, 0.0731, 0.1697], ["O", 0.8178, 0.3583, 0.9097], ["O", 0.3193, 0.1065, 0.4978], ["O", 0.8966, 0.1466, 0.7973], ["Al", 0.3831, 0.7435, 0.8967], ["O", 0.1779, 0.9827, 0.2897], ["Zr", 0.1046, 0.2377, 0.2746], ["Al", 0.6623, 0.9739, 0.1083], ["O", 0.0799, 0.5302, 0.475], ["O", 0.2283, 0.6231, 0.3028]]}, "structure_after_r2scan": {"lattice_angstrom": [[10.819, 0.033, -0.106], [0.033, 11.217, 0.016], [-0.106, 0.016, 11.376]], "sites_fractional": [["O", 0.1834, 0.8284, 0.1021], ["Al", 0.9644, 0.297, 0.8411], ["O", 0.2322, 0.8459, 0.471], ["O", 0.5341, 0.8882, 0.1647], ["Al", 0.8222, 0.584, 0.2043], ["O", 0.2975, 0.6555, 0.628], ["Zr", 0.334, 0.4757, 0.673], ["Zr", 0.7058, 0.2191, 0.9648], ["Al", 0.4981, 0.5686, 0.3964], ["O", 0.986, 0.9232, 0.1859], ["O", 0.3516, 0.7926, 0.2438], ["Al", 0.0235, 0.0369, 0.7706], ["O", 0.5831, 0.4202, 0.3438], ["Al", 0.5635, 0.4441, 0.1823], ["O", 0.9859, 0.7571, 0.959], ["O", 0.2646, 0.4519, 0.8236], ["Al", 0.2843, 0.969, 0.8227], ["Al", 0.365, 0.7922, 0.5557], ["O", 0.9441, 0.1465, 0.3096], ["Zr", 0.8158, 0.7499, 0.0005], ["O", 0.9902, 0.7053, 0.3258], ["O", 0.3797, 0.8985, 0.9315], ["O", 0.767, 0.994, 0.2276], ["O", 0.3509, 0.0975, 0.759], ["O", 0.3909, 0.7029, 0.0461], ["Al", 0.5804, 0.8653, 0.721], ["O", 0.8734, 0.485, 0.5451], ["O", 0.0484, 0.3823, 0.1974], ["Al", 0.9065, 0.7784, 0.6593], ["O", 0.7286, 0.8987, 0.9962], ["O", 0.9927, 0.9149, 0.4305], ["Al", 0.6277, 0.6245, 0.7787], ["O", 0.3775, 0.4841, 0.4654], ["O", 0.2895, 0.8664, 0.7018], ["O", 0.3177, 0.2509, 0.9731], ["O", 0.4877, 0.9003, 0.5937], ["O", 0.1322, 0.9811, 0.8689], ["Al", 0.66, 0.2126, 0.5093], ["Al", 0.1433, 0.9849, 0.1326], ["O", 0.2301, 0.3565, 0.3566], ["O", 0.8092, 0.7383, 0.1795], ["Zr", 0.402, 0.1718, 0.0984], ["Al", 0.3095, 0.0429, 0.3509], ["Al", 0.0511, 0.4716, 0.0723], ["O", 0.3096, 0.0162, 0.1072], ["Al", 0.8712, 0.5156, 0.6999], ["Al", 0.7889, 0.0503, 0.7021], ["Zr", 0.1494, 0.7994, 0.3065], ["O", 0.66, 0.9895, 0.7684], ["O", 0.8297, 0.1376, 0.0565], ["O", 0.1041, 0.0462, 0.6312], ["O", 0.6783, 0.7471, 0.6642], ["Al", 0.8924, 0.1872, 0.4479], ["O", 0.1239, 0.2254, 0.7918], ["O", 0.8522, 0.7286, 0.511], ["Al", 0.3772, 0.8666, 0.0971], ["Al", 0.9364, 0.6019, 0.439], ["O", 0.4497, 0.3277, 0.1865], ["O", 0.6414, 0.5787, 0.4787], ["O", 0.506, 0.5141, 0.7405], ["O", 0.9115, 0.6538, 0.7461], ["Al", 0.7276, 0.4395, 0.4461], ["Al", 0.7494, 0.4773, 0.0024], ["O", 0.5153, 0.7444, 0.8081], ["Al", 0.2062, 0.3262, 0.8912], ["Al", 0.103, 0.9143, 0.5445], ["O", 0.0294, 0.2579, 0.4921], ["O", 0.8326, 0.5247, 0.3419], ["O", 0.0679, 0.7884, 0.6343], ["O", 0.6685, 0.8202, 0.3802], ["Zr", 0.8561, 0.8562, 0.318], ["O", 0.6335, 0.3617, 0.044], ["Zr", 0.4197, 0.3123, 0.3615], ["O", 0.7232, 0.4964, 0.7411], ["Al", 0.6832, 0.7248, 0.5062], ["Al", 0.0291, 0.3988, 0.5653], ["O", 0.0656, 0.3697, 0.9543], ["O", 0.6836, 0.5384, 0.1425], ["O", 0.533, 0.1776, 0.4099], ["O", 0.2265, 0.709, 0.8654], ["O", 0.7052, 0.6163, 0.923], ["Al", 0.2192, 0.5046, 0.4029], ["O", 0.448, 0.967, 0.3756], ["Al", 0.4766, 0.043, 0.5101], ["Al", 0.4849, 0.1781, 0.7299], ["O", 0.8982, 0.5364, 0.0714], ["Al", 0.1954, 0.741, 0.7172], ["O", 0.7956, 0.1143, 0.5556], ["Al", 0.135, 0.7199, 0.9963], ["O", 0.1897, 0.3734, 0.6036], ["O", 0.6376, 0.3557, 0.5696], ["O", 0.3972, 0.2954, 0.6618], ["O", 0.4627, 0.7233, 0.4406], ["Al", 0.6087, 0.3925, 0.7131], ["O", 0.3112, 0.1759, 0.2684], ["O", 0.5999, 0.261, 0.8041], ["Al", 0.3244, 0.6402, 0.177], ["O", 0.9717, 0.3938, 0.7173], ["O", 0.574, 0.1084, 0.0546], ["O", 0.8998, 0.9314, 0.7091], ["O", 0.5662, 0.1238, 0.6111], ["Zr", 0.2226, 0.1981, 0.6358], ["O", 0.7729, 0.2865, 0.4157], ["O", 0.4535, 0.5614, 0.2374], ["Al", 0.5046, 0.8328, 0.3161], ["O", 0.0754, 0.1292, 0.1287], ["O", 0.1672, 0.5852, 0.0765], ["Al", 0.9115, 0.0703, 0.1736], ["O", 0.8248, 0.3555, 0.9152], ["O", 0.3146, 0.1052, 0.498], ["O", 0.8951, 0.1453, 0.7936], ["Al", 0.3873, 0.7451, 0.8998], ["O", 0.1806, 0.9807, 0.2913], ["Zr", 0.1038, 0.2413, 0.2721], ["Al", 0.6561, 0.975, 0.1101], ["O", 0.0804, 0.5285, 0.4782], ["O", 0.2226, 0.6221, 0.3027]]}, "run_times": ["r²SCAN and HSE06 on the channel's crystal in our DFT code (4 atoms): 11 s on 16 vCPUs (Intel Xeon).", "melt and quench of the insulator on the channel with PET-MAD, 10 runs (294 atoms): 998 to 1,657 s each on 16 vCPUs (AMD EPYC, Intel Xeon).", "r²SCAN relaxation of the stack in our DFT code, 10 runs (384 atoms): 282 to 638 s each on 16 vCPUs (AMD EPYC, Intel Xeon).", "melt, quench and vibrations of the glass with PET-MAD, on its energy's gradient, 6 runs (117 atoms): 4,792 to 5,523 s each on 4 vCPUs (AMD EPYC).", "r²SCAN relaxation of the glass in our DFT code, 6 runs (117 atoms): 91 to 323 s each on 16 vCPUs (AMD EPYC, Intel Xeon).", "levels of the glass in our DFT code, once with HSE06 and twice with dielectric-dependent PBE0, 6 runs (117 atoms): 148 to 467 s each on 16 vCPUs (AMD EPYC, Intel Xeon)."]}